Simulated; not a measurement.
{"formula": "AgAuSn2", "space_group": "R3m", "property": "optical response and colour of a metal", "method": {"name": "r²SCAN", "program": "dft", "known_error": "In our tests on 21 metals, its reflectance near 633 nm missed the measured one by 4 percentage points in the median, but by 19 to 28 in copper, TiN and AuAl₂, and in an earlier test by 38 in VN."}, "notes": ["The spectrum is that of independent particles, without local fields or spin–orbit coupling. The free electrons' damping isn't calculated, but taken as 0.1 eV. The transitions between bands are smeared by 0.1 eV, and their lifetimes, which would smooth peaks and dips, are left out.", "A reflectance is a flat surface's at normal incidence, and the colour is that of its mirror reflection in daylight. They and ε are means over polarisations. The film is free-standing and has that mean ε, and the sunlight is AM1.5G. The sphere is far smaller than the wavelength, and a value for a range is a mean over photon energy.", "r²SCAN puts the filled d bands of Ag and Au too high, so any transitions from them begin too low, in a true metal by some tenths of an eV.", "The lowest plasmon is taken as the first energy at which ε₁ rises through zero with an ε₂ under 2, or under 5 if that zero is sharp. The strongest peak of energy loss can lie far higher. Over 8 eV ε₁ often grazes zero, so the plasmon can be many eV wide, and another zero could have counted. Its energy hasn't been tested against measurement.", "The remaining notes are on the crystal's structure and ground state.", "r²SCAN puts grey tin, the reference for Sn, about 0.1 eV per atom too far below white tin, the metal (against the real difference in Mehl et al., arXiv:2010.07168). So a metal's formation energy can be about 0.1 eV too high for each Sn atom, as our fit to measured intermetallics also finds, with a wide scatter. That changes its energy above the hull only where elemental Sn is a competing phase."], "structure": {"cell": {"a": 4.381, "c": 17.041}, "sites": [["Ag", "3a", 0, 0, 0], ["Au", "3a", 0, 0, 0.1702], ["Sn", "3a", 0, 0, 0.5775], ["Sn", "3a", 0, 0, 0.7633]], "relaxed_in": "r²SCAN", "starting_structure": "a calculated one from the Alexandria database"}, "values": {"unscreened_plasma_energy_of_free_electrons_eV": 7.04, "least_unscreened_plasma_energy_over_polarisations_eV": 6.85, "polarisation_of_plasmon_and_onset": "none, as they are those of the mean ε", "lowest_plasmon_eV": 11.67, "interband_onset_eV": null, "reflectance_percent": {"450 nm": 69, "550 nm": 77, "633 nm": 81, "650 nm": 81}, "permittivity_at_633_nm": {"ε1": -25, "ε2": 16}, "interband_ε2": {"0.5 eV": 59, "0.75 eV": 46, "1 eV": 62, "1.25 eV": 48, "1.5 eV": 36, "2 eV": 14, "3 eV": 8.6, "5 eV": 4.2}, "plasmonic_quality_−ε1/ε2_at_633_nm": 1.6, "colour_CIELAB": {"L*": 90, "a*": 1, "b*": 6, "C*": 6}, "sunlight_absorbed_by_an_opaque_piece_percent": 22, "daylight_through_a_10_nm_film_percent": 25, "width_of_hyperbolic_range_eV": 0.0, "absorption_of_a_small_sphere_in_water_um2_per_um3": {"400 to 700 nm": 13, "700 to 1350 nm": 2.3}, "mean_interband_ε2_from_800_to_2500_nm": 49}, "ground_state": {"method": "r²SCAN", "program": "dft", "energy_above_hull_meV_per_atom": 114, "magnetic_order": "none"}, "notes_on_the_results": {"notes": ["The free electrons' plasma energy is 7.04 eV (6.8 across c and 7.4 along c). With the transitions between bands, the lowest plasmon lies at 11.67 eV, where the mean ε₁ rises through zero and ε₂, with the free electrons' part, is 1.1.", "Up to 8 eV, the mean ε₂ of the transitions between bands has a local peak of 62 at 1.0 eV. It is already over 1 at 0.3 eV, the lowest energy that is looked at, so no onset is given. A clear window, in which it stays under 1 just above the plasmon, is looked for only where the plasmon lies under 5 eV.", "At 633 nm, depending on the polarisation, it reflects 78% across c and 88% along c, a contrast of 10 points.", "The absorption of a small sphere of it in water has no strong, clear peak between 0.5 and 5 eV, but rises to 132 μm² per μm³ by 5 eV. The sphere's plasmon needs ε₁ near −3.5 and a small ε₂."]}, "run_times": {"this_property": ["r²SCAN single point with independent-particle optics (4 atoms, 700 k-points, 175-point k-mesh for the optics, 62 bands, k·p interpolation between the k-points): 50 s on 4 vCPUs (Intel Xeon)."]}}